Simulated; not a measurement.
{"formula": "EuMoO4F", "space_group": "P2_1/c", "property": "magnetic ground state among collinear orders", "method": {"name": "r²SCAN", "program": "dft", "known_error": "On compounds whose moments are Eu's in our tests, it told rightly whether a magnet has a net moment or is an antiferromagnet in 40 of 65, gave a net moment to 25 of the 51 antiferromagnets, and gave moments to all 6 that have no magnetic order. Its competing phases and elements may have used one too. Put on one zero, their energies agreed within 0.13 meV per atom in nine of ten, but about one magnetic run in fifty ended in another state."}, "notes": ["The moments are spins alone, and a site's is that within a sphere whose radius is about 0.4 of its atom's shortest bond.", "r²SCAN puts Eu's filled 4f levels too high, which narrows the gap of a compound of divalent Eu or closes it, and its volume can be 5% too small. It also binds trivalent Eu too weakly, by about 0.6 eV for each Eu atom beyond its usual error, in our test against measurement.", "Beside the open 4f shell of trivalent Ce, Eu or Yb, the gap in r²SCAN usually opens at the 4f levels, and was 4 to 8 times too narrow in our tests on five oxides."], "caution": "Some of these results are doubtful; see the notes after them.", "structure": {"cell": {"a": 5.287, "b": 12.452, "c": 6.737, "beta": 112.89}, "sites": [["Eu", "4e", 0.1373, 0.0541, 0.2982], ["Mo", "4e", 0.424, 0.1423, 0.8699], ["O", "4e", 0.2039, 0.0636, 0.9638], ["O", "4e", 0.2673, 0.6558, 0.411], ["O", "4e", 0.3047, 0.2275, 0.2896], ["O", "4e", 0.4969, 0.071, 0.6648], ["F", "4e", 0.0387, 0.5985, 0.9554]], "relaxed_in": "r²SCAN", "starting_structure": "a calculated one from the Materials Project"}, "values": {"magnetic_order": "ferromagnetic", "kind_of_order_is_decided_in_this_method": false, "net_moment_μB_per_formula_unit": 6.0, "magnetisation_T": 0.68, "site_moments_μB": {"Eu": 5.91}, "list_of_orders": [{"order": "parallel spins", "energy_meV_per_magnetic_atom": 0}, {"order": "spins opposed in all of the Eu–Eu pairs at 3.79 Å, all at 3.94 Å, all at 3.98 Å and none at 5.93 Å", "energy_meV_per_magnetic_atom": 0.1}, {"order": "spins opposed in all of the Eu–Eu pairs at 3.79 Å, none at 3.94 Å, all at 3.98 Å and half at 5.93 Å", "energy_meV_per_magnetic_atom": 0.1}, {"order": "spins opposed in none of the Eu–Eu pairs at 3.79 Å, none at 3.94 Å, all at 3.98 Å and none at 5.93 Å", "energy_meV_per_magnetic_atom": 0.2}]}, "ground_state": {"method": "r²SCAN", "program": "dft", "energy_above_hull_meV_per_atom": 0}, "notes_on_the_results": {"notes": ["By their coarse meshes of k-points, the list's energies can be several meV off.", "The lowest orders that were compared lie within 1 meV per magnetic atom of each other, so in this method the crystal would order only below about 10 K, if at all, unless other pairs of spins couple more strongly.", "Its Eu has a moment of about 6 μB, which marks it as trivalent, or nearly so. The real trivalent ion has no moment in its ground state, since its orbital moment, which is left out here, cancels its spin. r²SCAN also puts its one empty majority-spin 4f level at or just above the Fermi level, which closes any real gap or makes it far too narrow.", "The magnetic order is undecided, since the lowest states are too close to rank with confidence. One of them has opposed spins and no net moment, and the values are for another.", "This is the lowest state found from 14 collinear starts. The list's distances and energies, per Eu, are from rougher runs with fewer k-points, on the structure relaxed from parallel spins. With the full k-points, and relaxed only where that promised a gain, the best other state lies 0.1 meV per Eu higher. The gap depends on the order: in r²SCAN and on the same k-points, another state, with opposed spins and no net moment, has a gap that is 0.09 eV wider. The list leaves out further states, from +0.2 up."]}}